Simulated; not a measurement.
{"formula": "Ni3Rh4", "space_group": "Immm", "property": "Bader charges", "method": {"name": "r²SCAN, with Bader's analysis of the density", "program": "our DFT code", "known_error": "In our tests on over 100 crystals, our DFT code's and VASP's mean charges of an element differed by 0.01 e in the median, and by about 0.3 e at most, in perchlorates, where our DFT code's match a calculation with all the electrons."}, "notes": ["Sites are numbered by element in the order of the structure's list, and are given only where an element's atoms differ by 0.05 e or more.", "A Bader charge is not an oxidation state: in a salt it's usually smaller, and in an alloy it also counts how the atoms share the space.", "Our own script averages the atoms' charges, and gives any maximum of the density on a bond between two like atoms of a non-metal or metalloid to those atoms.", "Electrons between the atoms, as in an electride, count as an atom's unless the density has a maximum there.", "The remaining notes are on the crystal's structure and ground state.", "r²SCAN can give a metal moments that are too large, or that the real one lacks, and can choose the wrong order."], "caution": "The crystal's structure or ground state is in some doubt; see the notes after the results.", "structure": {"cell": {"a": 2.635, "b": 3.674, "c": 18.327}, "sites": [["Ni", "2a", 0, 0, 0], ["Ni", "4i", 0, 0, 0.1396], ["Rh", "4i", 0, 0, 0.2859], ["Rh", "4i", 0, 0, 0.4286]], "relaxed_in": "r²SCAN", "starting_structure": "a calculated one from the Alexandria database"}, "values": {"mean_charges_e": {"Ni": 0.2, "Rh": -0.15}, "charges_of_unlike_sites_e": {"Rh1": -0.11, "Rh2": -0.19}, "mean_basin_volumes_Å3": {"Ni": 10.5, "Rh": 14.3}}, "ground_state": {"method": "r²SCAN", "program": "our DFT code", "energy_above_hull_meV_per_atom": 39, "magnetic_order": "ferromagnetic"}, "notes_on_the_results": {"notes": ["The remaining notes are on the crystal's structure and ground state.", "Another structure of this formula, one from Alexandria in space group Cm, lies 8 meV per atom below the crystal.", "The ground state leaves out spin–orbit coupling, which is strong on Rh, and can change or remove the moments, and with them the order and any gap."]}, "run_times": {"this_property": ["Our DFT code, r²SCAN single point with Bader charges (7 atoms, 1,152 k-points, spin-polarised): 64 s on 16 vCPUs (Intel Xeon)."]}}